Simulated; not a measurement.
{"formula": "La2Pt3", "space_group": "Immm", "property": "Bader charges", "method": {"name": "r²SCAN, with Bader's analysis of the density", "program": "our DFT code", "known_error": "In our tests on over 100 crystals, our DFT code's and VASP's mean charges of an element differed by 0.01 e in the median, and by about 0.3 e at most, in perchlorates, where our DFT code's match a calculation with all the electrons."}, "notes": ["Sites are numbered by element in the order of the structure's list, and are given only where an element's atoms differ by 0.05 e or more.", "A Bader charge is not an oxidation state: in a salt it's usually smaller, and in an alloy it also counts how the atoms share the space.", "Our own script averages the atoms' charges, and gives any maximum of the density on a bond between two like atoms of a non-metal or metalloid to those atoms.", "Electrons between the atoms, as in an electride, count as an atom's unless the density has a maximum there.", "The values leave out spin–orbit coupling."], "structure": {"cell": {"a": 4.18, "b": 6.778, "c": 8.126}, "sites": [["La", "4i", 0, 0, 0.2739], ["Pt", "2b", 0, 0.5, 0.5], ["Pt", "4g", 0, 0.2983, 0]], "relaxed_in": "r²SCAN", "starting_structure": "a calculated one from the Alexandria database"}, "values": {"mean_charges_e": {"La": 1.59, "Pt": -1.06}, "charges_of_unlike_sites_e": {"Pt1": -0.94, "Pt2": -1.12}, "mean_basin_volumes_Å3": {"La": 20.4, "Pt": 24.8}}, "ground_state": {"method": "r²SCAN", "program": "our DFT code", "energy_above_hull_meV_per_atom": 37, "magnetic_order": "none"}, "run_times": {"this_property": ["Our DFT code, r²SCAN single point with Bader charges (5 atoms, 768 k-points): 27 s on 4 vCPUs (AMD EPYC)."]}}